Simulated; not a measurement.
{"material": "amorphous Ta₅₁Ba₂₅Si₁₇Zr₇ oxide", "nominal_atomic_percent": {"Ba": 8.32, "O": 66.72, "Si": 5.66, "Ta": 16.97, "Zr": 2.33}, "how_its_cells_were_made": "The learned potential PET-MAD-S 1.6 cooled 6 melts of about 99 atoms (starting temperature 4300 to 4500 K) at 94 to 99 K/ps, with its pressure corrected to DFT's, to 45% of their starting temperature, and then to 300 K in a few ps. VASP, in r²SCAN+rVV10 without spin, then relaxed each glass's atoms and volume at 0 K. Springs kept the hot anions from pairing. So fast a quench leaves more disorder than a real glass has, and the composition may really crystallise or unmix.", "cell": "Number 2 of 6. One cell's values scatter about the glass's.", "atoms_in_the_cell": {"Ba": 9, "O": 68, "Si": 5, "Ta": 18, "Zr": 2}, "structure": {"method": "A learned potential's quench, last relaxed in r²SCAN+rVV10 by our DFT code.", "cubic_cell_side_angstrom": 11.421, "positions_angstrom": {"Ba": [[8.33, 3.7, 8.21], [8.56, 3.88, 4.25], [10.74, 8.91, 11.05], [1.1, 8.68, 6.46], [1.05, 3.39, 2.6], [8.84, 9.22, 4.3], [0.07, 1.67, 10.19], [5.79, 0.81, 2.21], [4.34, 1.42, 9.7]], "O": [[3.25, 3.03, 11.32], [0.64, 1.29, 6.19], [5.33, 6.47, 6.75], [11.03, 4.9, 4.04], [11.29, 8.03, 4.38], [6.83, 1.77, 0.08], [3.51, 3.63, 2.83], [10.44, 10.26, 6.08], [3.93, 5.69, 1.06], [8.18, 5.55, 6.13], [8.58, 10.32, 9.46], [5.88, 10.11, 8.23], [8.55, 8.59, 1.22], [5.54, 4.14, 4.5], [3.62, 9.96, 9.58], [5.73, 10.57, 5.62], [8.22, 0.02, 6.43], [8.37, 8.51, 7.05], [2.5, 9.6, 2.22], [6.76, 10.69, 0.17], [2.48, 4.87, 9.17], [10.19, 0.47, 8.05], [11.16, 6.44, 6.95], [9.57, 2.64, 6.28], [10.79, 6.57, 1.33], [3.05, 10.95, 5.32], [7.29, 6.23, 8.55], [3.82, 0.01, 0.6], [4.58, 1.51, 4.38], [8.4, 4.77, 1.75], [10.88, 4.33, 9.19], [10.1, 3.8, 0.24], [1.07, 3.84, 6.97], [8.75, 2.2, 2.03], [2.23, 8.0, 0.21], [2.1, 0.9, 3.38], [6.25, 8.91, 2.76], [8.89, 2.14, 10.32], [4.63, 7.62, 8.94], [2.06, 1.79, 8.4], [6.16, 3.63, 1.77], [4.24, 8.74, 4.49], [2.45, 6.44, 7.29], [2.8, 2.29, 5.73], [0.41, 6.58, 9.69], [6.77, 6.73, 0.99], [1.33, 10.64, 0.12], [6.96, 1.0, 8.85], [3.8, 9.22, 7.02], [4.78, 1.21, 7.11], [10.11, 0.94, 4.12], [6.71, 7.68, 4.97], [1.68, 6.48, 2.84], [4.48, 4.05, 7.24], [7.29, 4.46, 10.64], [4.84, 6.67, 3.2], [4.64, 8.73, 0.73], [8.13, 11.06, 2.69], [10.96, 9.13, 8.53], [9.48, 0.03, 0.29], [4.73, 5.28, 9.87], [6.77, 2.28, 6.19], [9.16, 6.8, 3.26], [6.77, 8.3, 10.42], [1.22, 4.85, 0.25], [9.22, 6.39, 10.92], [11.04, 10.31, 2.47], [0.2, 1.23, 1.52]], "Si": [[1.63, 2.33, 6.97], [5.57, 7.97, 3.88], [3.06, 1.02, 4.67], [4.28, 9.91, 5.62], [4.58, 9.18, 8.48]], "Ta": [[7.26, 6.94, 6.76], [6.47, 0.27, 7.12], [3.18, 9.81, 0.02], [8.09, 3.27, 0.43], [10.89, 5.36, 10.87], [8.7, 6.59, 1.43], [9.54, 9.97, 7.8], [3.02, 4.75, 11.0], [0.72, 5.45, 8.03], [10.19, 0.94, 6.11], [1.22, 11.08, 2.02], [9.63, 0.55, 2.26], [4.06, 5.83, 8.01], [7.98, 0.42, 10.51], [6.69, 8.9, 0.77], [11.2, 6.57, 3.32], [5.03, 2.83, 5.87], [4.95, 4.65, 2.68]], "Zr": [[6.45, 6.32, 10.32], [3.06, 7.51, 1.92]]}}, "density": {"method": "The volume that VASP's r²SCAN+rVV10 gave after the learned potential's quench.", "known_error": "It was 4% from the measured density (root mean square) in 45 oxide glasses and dense films.", "g_per_cm3": 6.58}, "thermal_conductivity": {"method": "Calculated by the harmonic theory of Allen and Feldman, in r²SCAN+rVV10 without spin, by our plane-wave PAW DFT code. That relaxed the cell's atoms again at its volume, to 0.003 eV/Å, and found its force constants by perturbation theory, at 500 eV and Γ. They were interpolated to 4×4×4 wavevectors, with the long-ranged forces of the Born charges. A mode's diffusivity sums its couplings to the others by the heat flux, and we gave that sum's delta function a Gaussian's standard deviation of 1.1 meV, which is four spacings of the lower half of the modes. The modes have Bose–Einstein statistics, and the structure is frozen at every temperature. Anharmonicity, the long free paths of sound waves, any electrons' heat and a film's interfaces are left out.", "known_error": "It usually reads low, and it failed its check on films. For about 55 bulk oxide glasses at room temperature, it gave a median 0.8 of the measured value, and 0.65 to 1.1 for eight in ten. About a quarter of those were measured as diffusivities, which we multiplied by our own heat capacities. For 19 oxide and nitride films the median was 0.8 too, but that range was 0.5 to 1.6, and it predicted the changes between one laboratory's films no better than assuming none. In–Zn and In–Ga–Zn oxides read 0.45 to 0.75, and no oxide of Hf or Zr could be checked. Other temperatures are nearly unchecked, and the cold values can be much lower still, as Si₃N₄'s was at 100 K.", "at_300_k_w_per_m_k": 0.595, "along_x_y_and_z_at_300_k_w_per_m_k": [0.562, 0.591, 0.632], "by_temperature_w_per_m_k": {"100 K": 0.324, "150 K": 0.426, "200 K": 0.5, "250 K": 0.555, "300 K": 0.595, "400 K": 0.647, "500 K": 0.677, "600 K": 0.696}}, "dielectric_response": {"method": "Perturbation theory in r²SCAN+rVV10 by our DFT code, on a shifted 2×2×2 mesh, with the ions' part from the harmonic modes at Γ. One soft mode can dominate that part in a cell.", "known_error": "These weren't themselves checked against measurements. In 356 oxide cells both constants were a median 2% above those of a method in VASP, whose static constant erred by about 25% against measured oxides. That one was 1.6 to 1.8 times too high for five of nine films with much La or Zr, and only 0.4 to 0.6 of the four highest measured constants, those of Nb₂O₅, SrTa₂O₆, LaLuO₃ and a bismuth borate.", "electronic_dielectric_constant": 3.74, "static_dielectric_constant": 15.9, "mean_born_charges_e": {"Ba": 2.83, "O": -2.27, "Si": 3.67, "Ta": 5.59, "Zr": 5.06}}, "run_times": ["r²SCAN+rVV10 relaxation, perturbation theory with a field and Allen–Feldman sums in our DFT code (102 atoms): 660 s on 16 vCPUs (AMD EPYC)."]}